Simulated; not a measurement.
{"formula": "V4Cr3Co", "space_group": "Pmmm", "property": "relaxed structure and formation energy", "method": {"name": "r²SCAN", "program": "dft", "known_error": "On magnetic metals in our tests, it missed measured formation enthalpies by 0.08 eV per atom and volumes by 2% on average. Its competing phases and elements may have used any of our builds. Put on one zero, their energies agreed within 0.13 meV per atom in nine of ten, but about one magnetic run in fifty ended in another state."}, "notes": ["A learned potential took the relaxation's first steps, and DFT finished it. No distortion of lower symmetry was looked for, except any that an order of spins or orbitals brings, so the crystal may be unstable against one.", "The hull is built from a list of measured and predicted phases of these elements, in the same method. Most of those were relaxed by a learned potential and then loosely by DFT, which in a few left the potential's cell as it was.", "In our tests the cohesive energies of 22 transition metals missed by 0.4 eV per atom on average, and a compound carries its elements' errors in proportion.", "The states at the Fermi level are averaged over about 0.1 eV.", "A label such as V1 counts that element's sites, in the structure's order.", "The formation energy is relative to bcc V, antiferromagnetic bcc Cr and ferromagnetic fcc Co (lower in r²SCAN than its usual form).", "Our list of phases has no other structure of this formula, so none was compared.", "r²SCAN puts the magnetic metals Cr, Fe and Co too low in energy beside many of their compounds, so one that has been made can seem unstable, most of all where that element is among its competing phases. In our tests, the formation energies of CoSb, Co₂P, Zr₂Co, HfCo₂, FeGe, FeSi and Cr₃Si lay about 0.1 to 0.2 eV per atom above measured ones, but those of Pt's alloys with Cr or Fe (CrPt₃, FePt, FePt₃ and Fe₃Pt) lay about as far below.", "r²SCAN can give a metal moments that are too large, or that the real one lacks, and can choose the wrong order."], "caution": "Some of these results are doubtful; see the notes after them.", "structure": {"cell": {"a": 2.94, "b": 4.128, "c": 8.202}, "sites": [["V", "1a", 0, 0, 0], ["V", "1c", 0, 0, 0.5], ["V", "2r", 0, 0.5, 0.2497], ["Cr", "1f", 0.5, 0.5, 0], ["Cr", "2s", 0.5, 0, 0.2553], ["Co", "1h", 0.5, 0.5, 0.5]], "relaxed_in": "r²SCAN", "before_relaxation": {"source": "a calculated one from the Alexandria database", "space_group": "Pmmm", "cell": {"a": 2.908, "b": 4.12, "c": 8.168}, "sites": [["V", "1a", 0, 0, 0], ["V", "1c", 0, 0, 0.5], ["V", "2r", 0, 0.5, 0.2483], ["Cr", "1f", 0.5, 0.5, 0], ["Cr", "2s", 0.5, 0, 0.2557], ["Co", "1h", 0.5, 0.5, 0.5]]}}, "values": {"formation_energy_eV_per_atom": -0.034, "energy_above_hull_meV_per_atom": 46, "cohesive_energy_eV_per_atom": 4.27, "band_gap_eV": 0.0, "states_at_fermi_level_per_eV_per_atom": 0.49, "unenhanced_sommerfeld_coefficient_mJ_per_K2_per_mol_of_atoms": 1.16, "density_g_per_cm3": 6.98, "volume_Å3_per_atom": 12.44, "magnetic_order": "ferrimagnetic", "kind_of_order_is_decided_in_this_method": false, "net_moment_μB_per_formula_unit": 1.2, "dimensions_of_bonding": 3, "is_polar": false, "nearest_neighbours_Å": {"V–Cr": 2.49, "V–Co": 2.52}, "neighbours": {"V1": "8 Cr (4 at 2.53 and 4 at 2.56 Å) and 6 V (4 at 2.91 and 2 at 2.94 Å)", "V2": "4 Cr at 2.49 Å, 4 Co at 2.53 Å and 6 V (4 at 2.91 and 2 at 2.94 Å)", "V3": "6 Cr (2 at 2.52 and 4 at 2.53 Å), 2 Co at 2.52 Å and 6 V (4 at 2.91 and 2 at 2.94 Å)", "Cr1": "8 V (4 at 2.52 and 4 at 2.53 Å) and 6 Cr at 2.94 Å", "Cr2": "8 V (2 at 2.49, 4 at 2.53 and 2 at 2.56 Å), 2 Co at 2.88 Å and 4 Cr at 2.94 Å", "Co": "8 V (4 at 2.52 and 4 at 2.53 Å), 4 Cr at 2.88 Å and 2 Co at 2.94 Å"}, "lowest_mixture_of_other_formulas": [{"formula": "V3Co", "space_group": "Pm-3n", "share_of_atoms": 0.5, "formation_energy_eV_per_atom": -0.16, "structure_is_from": "the Materials Project"}, {"formula": "Cr", "share_of_atoms": 0.375}, {"formula": "V", "share_of_atoms": 0.125}], "energy_above_that_mixture_meV_per_atom": 46}, "notes_on_the_results": {"notes": ["The magnetic order is undecided, since the lowest states are too close to rank with confidence."]}, "run_times": {"relaxation_and_ground_state": ["The learned potential PET-OMat, first guess at the structure, which DFT may not use (8 atoms): 9 s on 4 vCPUs (AMD EPYC).", "r²SCAN single point, 2 runs (8 atoms, spin-polarised): 40 s (96 k-points) and 76 s (420 k-points, light settings) on 4 vCPUs (AMD EPYC).", "r²SCAN relaxation, 4 runs (8 atoms, spin-polarised): from 17 s (420 k-points, 8 steps) to 27 s (864 k-points, 6 steps) on 16 vCPUs (AMD EPYC), summing to 80 s.", "r²SCAN single point, 54 runs (8 atoms, light settings): from 11 s (440 k-points) to 54 s (440 k-points, spin-polarised) on 4 vCPUs (AMD EPYC), summing to 25 min.", "r²SCAN single point, 17 runs (spin-polarised): from 13 s to 26 s (both of those: 16 atoms, 240 k-points, light settings) on 16 vCPUs (AMD EPYC), summing to 5.1 min.", "r²SCAN single point with band energies (8 atoms, 864 k-points, bands at 350 k-points, spin-polarised): 26 s on 16 vCPUs (AMD EPYC).", "Together these used 3.6 vCPU-hours."]}}